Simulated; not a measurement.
{"formula": "Ta2O5", "space_group": "C2/m", "property": "spin–orbit splittings at the band edges", "method": {"name": "r²SCAN with spin–orbit coupling", "program": "dft", "known_error": "In our tests on 11 semiconductors with no atom heavier than tellurium, r²SCAN's split-off energies were typically 5% under the measured ones (in Carrier and Wei, arXiv:cond-mat/0403409), while its gaps are usually too narrow, and its spin splittings have had only one test against measurement (Sakano et al., arXiv:1205.3005)."}, "notes": ["The bands, and so the gap, were made self-consistent with spin–orbit coupling, with no atom moved.", "The crystal has an inversion, which with time reversal keeps every level twofold, so no band's spins are split.", "Coordinates of k are in the reciprocal axes of the conventional cell.", "The remaining notes are on the crystal's structure and ground state.", "The gap in r²SCAN is typically 20 to 30% too narrow, by our tests."], "caution": "The crystal's structure or ground state is in some doubt; see the notes after the results.", "structure": {"cell": {"a": 12.996, "b": 3.836, "c": 3.879, "beta": 90.36}, "sites": [["Ta", "4i", 0.1459, 0, 0.0296], ["O", "2a", 0, 0, 0], ["O", "4i", 0.1491, 0, 0.5081], ["O", "4i", 0.3148, 0, 0.9983]], "relaxed_in": "r²SCAN", "starting_structure": "a calculated one from the Open Quantum Materials Database"}, "values": {"r²SCAN_gap_without_the_coupling_eV": 2.84, "r²SCAN_gap_with_the_coupling_eV": 2.81, "valence_top_at": "zone-boundary point k = (0.5, 0.5, −0.5)", "conduction_bottom_at": "zone-boundary point k = (1, 0, 0)", "valence_spin_splitting_meV": 0, "valence_spin_splitting_coefficient_α_eV_Å": 0, "conduction_spin_splitting_meV": 0, "conduction_spin_splitting_coefficient_α_eV_Å": 0}, "measured": ["Measured on Ta2O5 (phase not stated): band gap 4.0 eV (approximate).", "Measured on Ta2O5 (phase not stated): band gap 3.9 eV."], "ground_state": {"method": "r²SCAN", "program": "dft", "energy_above_hull_meV_per_atom": 14, "magnetic_order": "none"}, "notes_on_the_results": {"notes": ["Without the coupling, neither edge is a threefold level that lies clear of the other bands, so no split-off energy is given.", "The remaining notes are on the crystal's structure and ground state.", "The crystal lies 14 meV per atom above another structure of this formula, one built by analogy with a form of Nb₂O₅, in space group C2/c."]}, "run_times": {"this_property": ["r²SCAN+SOC single point with band energies (7 atoms, 100 k-points, with a search for the band edges over many further k-points): 5 s on 16 vCPUs (AMD EPYC)."]}}